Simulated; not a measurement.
{"formula": "LiAsO3", "space_group": "R-3", "property": "lattice thermal conductivity", "of": {"temperature_K": 300}, "method": {"name": "the phonons' Boltzmann equation with three-phonon, four-phonon and isotope scattering, and wave-like tunnelling between branches, on forces from r²SCAN", "program": "The DFT code, phono3py 4.13 and FourPhonon 1.3, with our own scripts for the force constants", "known_error": "In our test of r²SCAN near 300 K on 44 crystals that are bonded in three dimensions, it lay typically 13% above single crystals' measured values and 50% above polycrystals', and one in ten was off by a factor of 2."}, "notes": ["The conductivity is a mean over directions, for the perfect lattice as it is at 0 K, whether or not that survives to this temperature.", "The force constants were fitted to the forces in 142 randomly displaced supercells, with Born charges found by perturbation theory with r²SCAN.", "The strongest bonds set the cubic forces' share, which says little of a loosely held atom.", "The carriers' medians are weighted by the heat that each mode carries, and that of the free path needn't be the product of the other two. These medians follow whichever modes still carry the heat, so more scattering can raise them.", "The carriers' speed along a direction is only its part that way, and the figures that name no direction are of the mean.", "Branches are counted from the lowest at each wavevector.", "The phonons' mesh has 1,089 wavevectors, and a listed mode's share of the heat is that of all its equivalent wavevectors together. The modes nearest Γ also stand for the longer waves that the mesh misses, so their shares, and those of the lowest frequencies, depend on the mesh.", "Tunnelling between branches is in the conductivity, and is left out of the shares of the heat and of the medians.", "The crystal is taken as perfectly ordered, and any mixing of its elements on one kind of site, as in a solid solution, would usually lower the conductivity, and greatly if their masses differ widely.", "Wavevectors q are in the reciprocal axes of the conventional cell.", "The remaining notes are on the crystal's structure and ground state.", "The gap in r²SCAN is typically 20 to 30% too narrow, by our tests."], "caution": "The crystal's structure or ground state is in some doubt; see the notes after the results.", "structure": {"cell": {"a": 4.814, "c": 14.187}, "sites": [["Li", "6c", 0, 0, 0.134], ["As", "6c", 0, 0, 0.3387], ["O", "18f", 0.0079, 0.3762, 0.9274]], "relaxed_in": "r²SCAN", "starting_structure": "a measured one from the Crystallography Open Database"}, "values": {"conductivity_W_per_m_K": 21, "conductivity_by_axis_W_per_m_K": {"a": 28, "b": 28, "c": 7.3}, "isotopically_pure_conductivity_W_per_m_K": 22, "conductivity_in_100_nm_grains_W_per_m_K": 13, "conductivity_by_axis_within_one_100_nm_grain_W_per_m_K": {"a": 17, "b": 17, "c": 4.6}, "frequency_below_which_heat_is_carried_in_100_nm_grains_cm-1": {"50%": 118, "90%": 244}, "percent_of_heat_by_the_lowest_three_branches_in_100_nm_grains": 81, "lattice_thermal_diffusivity_mm2_per_s": 7.2, "isochoric_heat_capacity_MJ_per_m3_K": 3.0, "heat_carriers": {"median_free_path_nm": 56, "median_speed_km_per_s": 4.5, "median_lifetime_ps": 11, "percent_of_heat_capacity_that_carries_half_the_heat": 1.4}, "heat_carriers_along_the_best_direction": {"median_speed_km_per_s": 3.9, "median_lifetime_ps": 11, "percent_of_heat_capacity_that_carries_half_the_heat": 0.79}, "heat_carriers_along_the_worst_direction": {"median_speed_km_per_s": 2.8, "median_lifetime_ps": 14, "percent_of_heat_capacity_that_carries_half_the_heat": 0.34}, "frequency_below_which_heat_is_carried_cm-1": {"50%": 101, "90%": 200}, "percent_of_heat_by_frequency_cm-1": {"0 to 50": 13, "50 to 100": 37, "100 to 150": 26, "150 to 200": 14, "200 to 250": 4, "250 to 300": 1, "over 300": 4}, "percent_of_heat_by_branch": {"1": 22, "2": 29, "3": 37, "4": 7, "5": 1, "6": 0, "7 to 30": 5}, "modes_that_carry_the_most_heat": [{"branch": 3, "at": "q = (1/11, 0, 0)", "equivalent_wavevectors": 6, "frequency_cm-1": 62, "speed_km_per_s": 8.4, "lifetime_ps": 49, "percent_of_heat": 6.8}, {"branch": 3, "at": "q = (0, 1/11, 1/3)", "equivalent_wavevectors": 6, "frequency_cm-1": 62, "speed_km_per_s": 7.9, "lifetime_ps": 35, "percent_of_heat": 4.1}, {"branch": 2, "at": "q = (1/11, 0, 0)", "equivalent_wavevectors": 6, "frequency_cm-1": 35, "speed_km_per_s": 4.8, "lifetime_ps": 82, "percent_of_heat": 3.7}, {"branch": 3, "at": "q = (1/11, 0, 1/3)", "equivalent_wavevectors": 6, "frequency_cm-1": 66, "speed_km_per_s": 7.9, "lifetime_ps": 22, "percent_of_heat": 2.5}, {"branch": 1, "at": "q = (1/11, 0, 1/3)", "equivalent_wavevectors": 6, "frequency_cm-1": 35, "speed_km_per_s": 4.2, "lifetime_ps": 53, "percent_of_heat": 1.8}, {"branch": 2, "at": "q = (0, 1/11, 2/3)", "equivalent_wavevectors": 6, "frequency_cm-1": 64, "speed_km_per_s": 6.8, "lifetime_ps": 26, "percent_of_heat": 1.7}, {"branch": 3, "at": "q = (1/11, 1/11, 0)", "equivalent_wavevectors": 6, "frequency_cm-1": 105, "speed_km_per_s": 7.8, "lifetime_ps": 15, "percent_of_heat": 1.4}, {"branch": 3, "at": "q = (1/11, 1/11, 1/3)", "equivalent_wavevectors": 6, "frequency_cm-1": 106, "speed_km_per_s": 7.7, "lifetime_ps": 16, "percent_of_heat": 1.4}], "heat_capacity_weighted_anharmonic_linewidth_percent_of_frequency": 1.5, "cubic_forces_at_classical_thermal_displacements_percent_of_harmonic": 11, "four_phonon_percent_of_heat_carrying_phonons_scattering": 6, "tunnelling_percent_of_conductivity": 2}, "ground_state": {"method": "r²SCAN", "program": "dft", "energy_above_hull_meV_per_atom": 0, "magnetic_order": "none"}, "notes_on_the_results": {"notes": ["The conductivity would be 7% higher without four-phonon scattering, and 2% lower in the relaxation-time approximation.", "Our own correction for the longest sound waves, which phono3py's mesh samples poorly, gives 10% of the conductivity.", "The grains' walls are taken to scatter every phonon. The conductivity in grains includes 0.42 W/(m K) of tunnelling, which was calculated again with the walls' scattering added to the modes' widths. The values by axis within one grain include tunnelling.", "By the fitted force constants, the lowest optical mode at Γ is 205 cm⁻¹, moving the atoms mostly along c, with 89% of its kinetic energy on As; and the lowest mode of the waves that double the cell, at q = (0, 0, 3/2), is 48 cm⁻¹, moving the atoms mostly perpendicular to c, with 61% of its kinetic energy on As and 36% on O. A mode can be low because its atoms are heavy, so these shares needn't show which atom is held most loosely.", "A separate calculation of its harmonic spectrum, by frozen waves, found no imaginary mode at its own wavevectors.", "The remaining notes are on the crystal's structure and ground state.", "Learned potentials relaxed some other structures of this formula and put them higher, and DFT didn't calculate them, so one may still be lower."]}, "run_times": {"this_property": ["Drawing of randomly displaced supercells: 1 s on 4 vCPUs (AMD EPYC).", "r²SCAN single point, 132 runs: from 7 s (30 atoms, 9 k-points) to 21 s (50 atoms, 9 k-points) on 4 vCPUs (AMD EPYC), summing to 29 min.", "r²SCAN single point, 14 runs (50 atoms): from 6 s (12 k-points) to 10 s (16 k-points) on 16 vCPUs (AMD EPYC), summing to 1.9 min.", "r²SCAN DFPT permittivity and Born charges with their ground state (10 atoms, 100 k-points, further k-points of its own for the field's response): 8 s on 16 vCPUs (AMD EPYC).", "phono3py and FourPhonon, phonon Boltzmann transport with three-phonon scattering and randomly sampled four-phonon processes, after a fit of force constants to given forces (10 atoms, 1,089 three-phonon q-points): 4.6 min on 16 vCPUs (AMD EPYC).", "Together these used 3.7 vCPU-hours."]}}